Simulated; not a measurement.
{"formula": "MnPt2Cu", "space_group": "P4/mmm", "property": "orbital make-up of the electronic states", "method": {"name": "r²SCAN, with Löwdin's projections of the states", "program": "our DFT code", "known_error": "In our tests on 61 crystals, our DFT code and VASP agreed within 0.05 eV on a centre and 1 point on a share nine times in ten, but another choice of orbitals often changes a share by 10 to 60% of itself, and typically moves a centre by 0.1 eV, or by 0.3 for an early metal's d and 0.7 for a metal's p."}, "notes": ["Our DFT code projects the states on free atoms' orbitals, made orthogonal by Löwdin's method, and our own script averages over energy, so counts and shares are approximate.", "A shell's centre is the mean energy of the middle 80% of its filled states, over all its element's atoms, and its marks are the means around their 10% and 90% points. Its count includes its share of the bonds, so a formally empty shell has one too.", "Energies are from the Fermi level, and states are counted down to −12 eV. A shell may have gaps between its marks, so its centre is a mean and needn't be a level. Weight in a distant band can pull a mark far out, and the centre too.", "Densities of states are of both spins, and are converged to about 5%, except beside narrow peaks and in dips. Those at the Fermi level are averaged over about 0.1 eV, so beside a steep edge they take in its tail.", "The rest of the states lies in shells that aren't named, such as most elements' outer s, or in no orbital, as between the atoms. Most metals' empty p shells aren't projected on, so their neighbours' counts and shares take in part of that weight.", "These states are calculated without spin–orbit coupling, which would split Pt 5d.", "The remaining notes are on the crystal's structure and ground state.", "r²SCAN can give a metal moments that are too large, or that the real one lacks, and can choose the wrong order."], "caution": "The crystal's structure or ground state is in some doubt; see the notes after the results.", "values": {"filled_shells": {"Mn 3d": {"electrons_per_atom": 5.5, "centre_eV": -2.96, "lower_mark_eV": -5.2, "upper_mark_eV": -1.1}, "Pt 5d": {"electrons_per_atom": 9.1, "centre_eV": -3.32, "lower_mark_eV": -5.5, "upper_mark_eV": -1.0}, "Cu 3d": {"electrons_per_atom": 9.7, "centre_eV": -2.49, "lower_mark_eV": -4.3, "upper_mark_eV": -1.1}}, "states_at_the_fermi_level_per_eV_per_atom": 0.36, "mean_states_per_eV_per_atom_in_ranges_from_the_fermi_level": {"−1.5 to 0 eV": 1.1, "−0.3 to 0 eV": 0.41, "0 to 0.3 eV": 0.32, "0 to 1.5 eV": 0.3}, "shares_at_the_fermi_level_percent": {"Pt 5d": 45, "Mn 3d": 16, "Cu 3d": 8, "the rest": 31}, "states_at_the_fermi_level_per_eV_per_atom_of_its_element": {"Mn 3d": 0.23, "Pt 5d": 0.32, "Cu 3d": 0.12}}, "structure": {"cell": {"a": 3.932, "c": 3.646}, "sites": [["Mn", "1a", 0, 0, 0], ["Pt", "2e", 0, 0.5, 0.5], ["Cu", "1c", 0.5, 0.5, 0]], "relaxed_in": "r²SCAN", "starting_structure": "a calculated one from the Open Quantum Materials Database"}, "ground_state": {"method": "r²SCAN", "program": "our DFT code", "energy_above_hull_meV_per_atom": 0, "magnetic_order": "antiferromagnetic"}, "notes_on_the_results": {"notes": ["Within 1.5 eV of the Fermi level the density of states, per eV and atom and averaged over about 0.1 eV, is highest (1.66) at the lower end of that range. Within 1.5 eV of the Fermi level it is lowest (0.25) at +0.85 eV.", "The remaining notes are on the crystal's structure and ground state.", "Learned potentials relaxed some other structures of this formula and put them higher, and DFT didn't calculate them, so one may still be lower."]}, "run_times": {"this_property": ["Our DFT code, r²SCAN single point with density of states (8 atoms, 450 k-points, 2,754-point k-mesh for the density of states, spin-polarised): 35 s on 16 vCPUs (AMD EPYC)."]}}